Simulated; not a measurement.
{"formula": "BiAuTe", "space_group": "P3m1", "property": "band gap", "method": {"name": "HSE06, without phonons or spin–orbit coupling, but for the values that name the coupling", "program": "dft", "known_error": "In our tests HSE06 closed several narrow gaps, of up to 0.3 eV, and an optical one of 0.75 eV. A zero can also be false where the real crystal has a lower symmetry."}, "notes": ["The calculation keeps the crystal's symmetry, so it could miss a gap that needs orbitals or charges to order, or atoms to pair."], "structure": {"cell": {"a": 4.213, "c": 5.228}, "sites": [["Bi", "1a", 0, 0, 0], ["Au", "1b", "1/3", "2/3", 0.2931], ["Te", "1c", "2/3", "1/3", 0.5802]], "relaxed_in": "r²SCAN+rVV10", "starting_structure": "a calculated one from the Alexandria database"}, "values": {"band_gap_eV": 0.0, "band_gap_with_spin_orbit_eV": 0.0}, "ground_state": {"method": "r²SCAN+rVV10", "program": "dft", "energy_above_hull_meV_per_atom": 43, "band_gap_eV": 0.0, "band_gap_with_spin_orbit_eV": 0.0, "magnetic_order": "none"}, "notes_on_the_results": {"notes": ["When HSE06 is made self-consistent with spin–orbit coupling, there is still no gap."]}, "run_times": {"this_property": ["HSE06 single point with band energies (3 atoms, 240 k-points, bands at 6 k-points): 27 s on 16 vCPUs (AMD EPYC).", "r²SCAN+SOC single point with band energies (3 atoms, 448 k-points, with a search for the band edges over many further k-points): 8 s on 16 vCPUs (AMD EPYC).", "HSE06+SOC single point with band energies (3 atoms, 240 k-points, bands at 3 k-points): 3.1 min on 16 vCPUs (AMD EPYC).", "r²SCAN single point, 2 runs (3 atoms): 6 s (144 k-points) and 28 s (3,159 k-points) on 4 vCPUs (AMD EPYC).", "r²SCAN single point with band energies (3 atoms, 800 k-points, bands at 330 k-points): 20 s on 4 vCPUs (AMD EPYC).", "Together these used 63 vCPU-minutes."]}}